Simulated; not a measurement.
{"formula": "CuIn2PS2", "space_group": "I-4m2", "property": "self-trapping of a carrier as a small polaron", "of": {"carrier": "electron"}, "method": {"name": "r²SCAN supercell at one k-point, searched from several distortions in PBEsol, with the carrier's self-interaction avoided by taking its energy from an orbital of the distorted, neutral cell and its forces from a run with a twentieth of it", "program": "VASP 6.6.1, with our DFT code for the permittivities", "known_error": "In 34 cases in oxides and halides, of which only three were free holes, it agreed with measurement on whether a carrier traps itself."}, "notes": ["A starting distortion around a single atom was calculated for In, and for no other element.", "The remaining notes are on the crystal's structure and ground state.", "r²SCAN puts Cu's and Ag's filled d levels too high, so such a compound's gap is typically 0.6 to 1.1 eV too narrow, and can close."], "structure": {"cell": {"a": 4.039, "c": 16.707}, "sites": [["Cu", "2a", 0, 0, 0], ["In", "4e", 0, 0, 0.3409], ["P", "2c", 0, 0.5, 0.25], ["S", "4f", 0, 0.5, 0.5699]], "relaxed_in": "r²SCAN", "starting_structure": "a calculated one, made by putting other elements into a structure from the Materials Project or the Crystallography Open Database and relaxing it with the learned potential PET-OMat"}, "values": {"trapping_energy_eV": 0.0}, "ground_state": {"method": "r²SCAN", "program": "our DFT code", "energy_above_hull_meV_per_atom": 16, "magnetic_order": "none"}, "notes_on_the_results": {"notes": ["The supercell has 54 atoms, and its images lie 12.0 Å apart. In that cell, at one mean-value k-point, away from Γ, VASP relaxed two starting distortions with PBEsol, in which none bound the electron, and then the likeliest of them with r²SCAN. In r²SCAN, at that k-point, the undistorted cell's lowest empty orbital is 40% on In, 39% on S, 13% on P and 7% on Cu, counting only what lies within spheres about the atoms, which would miss much of it if it is s-like.", "No self-trapped electron was found. From the likeliest starting structure it spread too far to count as localised in both functionals, even when the forces that it exerts on the atoms were artificially increased. So the trapping energy is given as 0. A large polaron, wider than the cell, isn't ruled out."]}, "run_times": {"this_property": ["Our DFT code, r²SCAN single point (6 atoms, 64 k-points): 7 s on 4 vCPUs (AMD EPYC).", "Our DFT code, r²SCAN DFPT permittivity and Born charges with their ground state (6 atoms, 64 k-points): 2.6 min on 4 vCPUs (AMD EPYC).", "Our DFT code, r²SCAN DFPT Γ-point phonons with their ground state (6 atoms, 64 k-points): 11 min on 4 vCPUs (AMD EPYC).", "pydefect, finite-size charge corrections: 2 s on 4 vCPUs (AMD EPYC)."]}}